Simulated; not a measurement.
{"formula": "Mn3O4", "space_group": "I4_1/amd", "property": "the optical frequencies, with the atoms that move in each", "method": {"name": "lattice dynamics at Γ, starting from the crystal as relaxed in rVV10", "program": "VASP 6.6.1", "run_in": "rVV10", "as_run": ["VASP calculated the vibrations at Γ from displacements in rVV10, for the relaxed crystal, in its magnetic order and averaged over that order's domains."], "in_general": "The harmonic frequencies at the zone centre of the primitive cell are calculated in the ground state's own method and magnetic order, for a metal or an insulator. They leave out the longitudinal shift, anharmonicity and the rest of the zone, so they can't show that a crystal is stable. Against 15 or more crystals' measurements, r²SCAN's and HSE06's highest frequency was typically 2 or 3% off, more if soft. Our DFT code gives the force constants, or VASP the forces on displaced atoms, from which our own scripts take them. The scripts impose the crystal's symmetry and the acoustic sum rule, and find the modes."}, "notes": ["VASP calculated the vibrations at Γ from displacements in rVV10, for the relaxed crystal, in its magnetic order and averaged over that order's domains."], "values": {"lowest_optical_vibration_at_Γ_in_cm⁻¹": 112, "highest_vibration_at_Γ_without_the_longitudinal_shift_in_cm⁻¹": 584}, "structure": {"origin_choice": 2, "cell": {"a": 5.785, "c": 9.483}, "sites": [["Mn", "4a", 0, 0.75, 0.125], ["Mn", "8d", 0, 0, 0.5], ["O", "16h", 0, 0.0252, 0.2553]], "relaxed_in": "rVV10", "starting_structure": "a measured one from the Crystallography Open Database"}, "notes_on_the_results": {"notes": ["Optical vibrations at Γ in cm⁻¹, each with the element that has the largest share of its kinetic energy: 112 (×2, 84% Mn), 144 (×2, 93% Mn), 152 (×2, 79% Mn), 156 (73% Mn), 165 (93% Mn), 175 (96% Mn), 202 (82% Mn), 214 (×2, 57% O), 243 (89% Mn), 248 (68% O), 264 (×2, 85% O), 267 (100% O), 325 (76% O), 330 (51% Mn), 342 (×2, 52% O), 355 (83% Mn), 362 (100% O), 378 (100% O), 403 (61% O), 433 (82% O), 456 (×2, 94% O), 459 (×2, 67% O), 480 (89% O), 521 (×2, 100% O), 548 (×2, 73% O), 553 (81% O), 564 (98% O), 574 (100% O), 584 (85% O). In a polar crystal these are the transverse frequencies.", "Each element's frequency in cm⁻¹, if one of its atoms moved in every primitive cell, all in step, with the other atoms held, as a root mean square over sites and directions: Mn 258 and O 416. The root mean square of all the frequencies at Γ, with the three acoustic ones as zero, is 357 cm⁻¹."]}, "run_times": {"this_calculation": ["VASP, rVV10 forces in one displaced cell for Γ phonons, 22 runs (14 atoms, 144 k-points, spin-polarised): 5.6 to 13 min each on 16 vCPUs, summing to 2.9 h."]}}